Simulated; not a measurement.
{"series": "Core levels after adsorption of SiMe3F on the close-packed faces of bare metals", "what_changes": "the metal", "about": "These values are gathered from the members' own records, and the series may have further members that aren't given here. A pair of members is compared in the methods that have both. The methods disagree on it if two put it in opposite orders, each by more than any stated margin, and it's otherwise too close to tell if one is within that margin. Signs are counted likewise. A percentage is null where the mean size is within the margin. Agreement between methods doesn't show that they're right.", "quantities": [{"quantity": "Si 2p3/2 binding energy from the Fermi level, in eV", "methods_and_checks": ["Plane-wave PAW DFT in VASP 6.6.1, as the difference of total energies with and without a core hole, corrected on a surface for the hole's periodic images. Each functional takes the same structure, which r²SCAN+rVV10 in our DFT code relaxed, mostly from a learned potential's proposal. Each element's binding energies are tied to one measured line, so the functionals' agreement on their size shows little, and it's their changes between members that test them. The runs have a frozen core, and on our test molecules r²SCAN's 2p shifts of Al, Si, P and S were on average 6 to 7% larger than all-electron PySCF's, by up to 0.6 eV, and some metals' were off by as large a share or more. A small shift whose initial- and final-state parts nearly cancel can be off by a larger one. A member with unlike atoms of an element gives the sort that its note names. Unless the quantity names an element, that atom can be of another element from one member to the next, as the one that binds comes first. Outside metals each face has its own zero, its vacuum level, so a change of binding energy between faces includes that of their potentials, and spectra wouldn't show it as it stands. Members can differ in their site and coverage, and their own records have the known errors."], "members": [{"member": "bare Mo(110)", "note": "2p3/2 of Si in SiMe3F, bonded to F and 3 C; its own record has a doubt; its sort is unchecked against measurements. With a hole in every cell the work function is under 2 eV, so the species probably draws too many electrons.", "r²SCAN": 102.02, "RPBE": 101.93, "PBEsol": 101.81}, {"member": "bare Ru(0001)", "note": "2p3/2 of Si in SiMe3F, bonded to F and 3 C; its own record has a doubt; its sort is unchecked against measurements. With a hole in every cell the work function is under 2 eV, so the species probably draws too many electrons.", "r²SCAN": 101.56, "RPBE": 101.48, "PBEsol": 101.31}], "agreement": {"margin": 0.1, "all methods": {"on_each_member's_sign": {"agree": 2, "disagree": 0}, "on_each_pair's_order": {"agree": 1, "disagree": 0}}, "RPBE against r²SCAN": {"on_each_member's_sign": {"agree": 2, "disagree": 0}, "on_each_pair's_order": {"agree": 1, "disagree": 0}, "mean_difference": -0.085, "mean_absolute_difference_as_percent_of_the_mean_size": 0.1, "mean_absolute_difference_in_changes_between_members_as_percent_of_their_mean_size": 2.2}, "PBEsol against r²SCAN": {"on_each_member's_sign": {"agree": 2, "disagree": 0}, "on_each_pair's_order": {"agree": 1, "disagree": 0}, "mean_difference": -0.23, "mean_absolute_difference_as_percent_of_the_mean_size": 0.2, "mean_absolute_difference_in_changes_between_members_as_percent_of_their_mean_size": 8.7}}}, {"quantity": "shift from free SiMe3F's Si bonded to F and 3 C, in eV", "methods_and_checks": ["Plane-wave PAW DFT in VASP 6.6.1, as the difference of total energies with and without a core hole, corrected on a surface for the hole's periodic images. Each functional takes the same structure, which r²SCAN+rVV10 in our DFT code relaxed, mostly from a learned potential's proposal. Each element's binding energies are tied to one measured line, so the functionals' agreement on their size shows little, and it's their changes between members that test them. The runs have a frozen core, and on our test molecules r²SCAN's 2p shifts of Al, Si, P and S were on average 6 to 7% larger than all-electron PySCF's, by up to 0.6 eV, and some metals' were off by as large a share or more. A small shift whose initial- and final-state parts nearly cancel can be off by a larger one. A member with unlike atoms of an element gives the sort that its note names. Unless the quantity names an element, that atom can be of another element from one member to the next, as the one that binds comes first. Outside metals each face has its own zero, its vacuum level, so a change of binding energy between faces includes that of their potentials, and spectra wouldn't show it as it stands. Members can differ in their site and coverage, and their own records have the known errors."], "members": [{"member": "bare Mo(110)", "note": "2p3/2 of Si in SiMe3F, bonded to F and 3 C; counted from free SiMe3F's Si bonded to F and 3 C; its own record has a doubt; its sort is unchecked against measurements. With a hole in every cell the work function is under 2 eV, so the species probably draws too many electrons.", "r²SCAN": -0.4, "RPBE": -0.57, "PBEsol": -0.46}, {"member": "bare Ru(0001)", "note": "2p3/2 of Si in SiMe3F, bonded to F and 3 C; counted from free SiMe3F's Si bonded to F and 3 C; its own record has a doubt; its sort is unchecked against measurements. With a hole in every cell the work function is under 2 eV, so the species probably draws too many electrons.", "r²SCAN": -0.44, "RPBE": -0.6, "PBEsol": -0.53}], "agreement": {"margin": 0.1, "all methods": {"on_each_member's_sign": {"agree": 2, "disagree": 0}, "on_each_pair's_order": {"agree": 0, "disagree": 0, "too_close_to_tell": 1}}, "RPBE against r²SCAN": {"on_each_member's_sign": {"agree": 2, "disagree": 0}, "on_each_pair's_order": {"agree": 0, "disagree": 0, "too_close_to_tell": 1}, "mean_difference": -0.165, "mean_absolute_difference_as_percent_of_the_mean_size": 39.3, "mean_absolute_difference_in_changes_between_members_as_percent_of_their_mean_size": null}, "PBEsol against r²SCAN": {"on_each_member's_sign": {"agree": 2, "disagree": 0}, "on_each_pair's_order": {"agree": 0, "disagree": 0, "too_close_to_tell": 1}, "mean_difference": -0.075, "mean_absolute_difference_as_percent_of_the_mean_size": 17.9, "mean_absolute_difference_in_changes_between_members_as_percent_of_their_mean_size": null}}}, {"quantity": "F 1s binding energy from the Fermi level, in eV", "methods_and_checks": ["Plane-wave PAW DFT in VASP 6.6.1, as the difference of total energies with and without a core hole, corrected on a surface for the hole's periodic images. Each functional takes the same structure, which r²SCAN+rVV10 in our DFT code relaxed, mostly from a learned potential's proposal. Each element's binding energies are tied to one measured line, so the functionals' agreement on their size shows little, and it's their changes between members that test them. The runs have a frozen core, and on our test molecules r²SCAN's 2p shifts of Al, Si, P and S were on average 6 to 7% larger than all-electron PySCF's, by up to 0.6 eV, and some metals' were off by as large a share or more. A small shift whose initial- and final-state parts nearly cancel can be off by a larger one. A member with unlike atoms of an element gives the sort that its note names. Unless the quantity names an element, that atom can be of another element from one member to the next, as the one that binds comes first. Outside metals each face has its own zero, its vacuum level, so a change of binding energy between faces includes that of their potentials, and spectra wouldn't show it as it stands. Members can differ in their site and coverage, and their own records have the known errors."], "members": [{"member": "bare Mo(110)", "note": "1s of F in SiMe3F, bonded to Si, and to Mo of the surface; its sort is unchecked against measurements", "r²SCAN": 686.59, "RPBE": 686.45, "PBEsol": 686.45}, {"member": "bare Ru(0001)", "note": "1s of F in SiMe3F, bonded to Si, and to Ru of the surface; its sort is unchecked against measurements", "r²SCAN": 686.01, "RPBE": 685.87, "PBEsol": 685.82}], "agreement": {"margin": 0.1, "all methods": {"on_each_member's_sign": {"agree": 2, "disagree": 0}, "on_each_pair's_order": {"agree": 1, "disagree": 0}}, "RPBE against r²SCAN": {"on_each_member's_sign": {"agree": 2, "disagree": 0}, "on_each_pair's_order": {"agree": 1, "disagree": 0}, "mean_difference": -0.14, "mean_absolute_difference_as_percent_of_the_mean_size": 0.0, "mean_absolute_difference_in_changes_between_members_as_percent_of_their_mean_size": 0.0}, "PBEsol against r²SCAN": {"on_each_member's_sign": {"agree": 2, "disagree": 0}, "on_each_pair's_order": {"agree": 1, "disagree": 0}, "mean_difference": -0.165, "mean_absolute_difference_as_percent_of_the_mean_size": 0.0, "mean_absolute_difference_in_changes_between_members_as_percent_of_their_mean_size": 8.6}}}, {"quantity": "shift from free SiMe3F's F bonded to Si, in eV", "methods_and_checks": ["Plane-wave PAW DFT in VASP 6.6.1, as the difference of total energies with and without a core hole, corrected on a surface for the hole's periodic images. Each functional takes the same structure, which r²SCAN+rVV10 in our DFT code relaxed, mostly from a learned potential's proposal. Each element's binding energies are tied to one measured line, so the functionals' agreement on their size shows little, and it's their changes between members that test them. The runs have a frozen core, and on our test molecules r²SCAN's 2p shifts of Al, Si, P and S were on average 6 to 7% larger than all-electron PySCF's, by up to 0.6 eV, and some metals' were off by as large a share or more. A small shift whose initial- and final-state parts nearly cancel can be off by a larger one. A member with unlike atoms of an element gives the sort that its note names. Unless the quantity names an element, that atom can be of another element from one member to the next, as the one that binds comes first. Outside metals each face has its own zero, its vacuum level, so a change of binding energy between faces includes that of their potentials, and spectra wouldn't show it as it stands. Members can differ in their site and coverage, and their own records have the known errors."], "members": [{"member": "bare Mo(110)", "note": "1s of F in SiMe3F, bonded to Si, and to Mo of the surface; counted from free SiMe3F's F bonded to Si; its sort is unchecked against measurements", "r²SCAN": -0.64, "RPBE": -0.82, "PBEsol": -0.65}, {"member": "bare Ru(0001)", "note": "1s of F in SiMe3F, bonded to Si, and to Ru of the surface; counted from free SiMe3F's F bonded to Si; its sort is unchecked against measurements", "r²SCAN": -0.81, "RPBE": -0.98, "PBEsol": -0.85}], "agreement": {"margin": 0.1, "all methods": {"on_each_member's_sign": {"agree": 2, "disagree": 0}, "on_each_pair's_order": {"agree": 1, "disagree": 0}}, "RPBE against r²SCAN": {"on_each_member's_sign": {"agree": 2, "disagree": 0}, "on_each_pair's_order": {"agree": 1, "disagree": 0}, "mean_difference": -0.175, "mean_absolute_difference_as_percent_of_the_mean_size": 24.1, "mean_absolute_difference_in_changes_between_members_as_percent_of_their_mean_size": 5.9}, "PBEsol against r²SCAN": {"on_each_member's_sign": {"agree": 2, "disagree": 0}, "on_each_pair's_order": {"agree": 1, "disagree": 0}, "mean_difference": -0.025, "mean_absolute_difference_as_percent_of_the_mean_size": 3.4, "mean_absolute_difference_in_changes_between_members_as_percent_of_their_mean_size": 17.6}}}, {"quantity": "C 1s binding energy from the Fermi level, in eV", "methods_and_checks": ["Plane-wave PAW DFT in VASP 6.6.1, as the difference of total energies with and without a core hole, corrected on a surface for the hole's periodic images. Each functional takes the same structure, which r²SCAN+rVV10 in our DFT code relaxed, mostly from a learned potential's proposal. Each element's binding energies are tied to one measured line, so the functionals' agreement on their size shows little, and it's their changes between members that test them. The runs have a frozen core, and on our test molecules r²SCAN's 2p shifts of Al, Si, P and S were on average 6 to 7% larger than all-electron PySCF's, by up to 0.6 eV, and some metals' were off by as large a share or more. A small shift whose initial- and final-state parts nearly cancel can be off by a larger one. A member with unlike atoms of an element gives the sort that its note names. Unless the quantity names an element, that atom can be of another element from one member to the next, as the one that binds comes first. Outside metals each face has its own zero, its vacuum level, so a change of binding energy between faces includes that of their potentials, and spectra wouldn't show it as it stands. Members can differ in their site and coverage, and their own records have the known errors."], "members": [{"member": "bare Mo(110)", "note": "1s of C in SiMe3F, bonded to 3 H and Si; its own record has a doubt; its sort is unchecked against measurements. With a hole in every cell the work function is under 2 eV, so the species probably draws too many electrons.", "r²SCAN": 284.52, "RPBE": 284.54, "PBEsol": 284.45}, {"member": "bare Ru(0001)", "note": "1s of C in SiMe3F, bonded to 3 H and Si; its sort is unchecked against measurements", "r²SCAN": 284.1, "RPBE": 284.13, "PBEsol": 283.98}], "agreement": {"margin": 0.1, "all methods": {"on_each_member's_sign": {"agree": 2, "disagree": 0}, "on_each_pair's_order": {"agree": 1, "disagree": 0}}, "RPBE against r²SCAN": {"on_each_member's_sign": {"agree": 2, "disagree": 0}, "on_each_pair's_order": {"agree": 1, "disagree": 0}, "mean_difference": 0.025, "mean_absolute_difference_as_percent_of_the_mean_size": 0.0, "mean_absolute_difference_in_changes_between_members_as_percent_of_their_mean_size": 2.4}, "PBEsol against r²SCAN": {"on_each_member's_sign": {"agree": 2, "disagree": 0}, "on_each_pair's_order": {"agree": 1, "disagree": 0}, "mean_difference": -0.095, "mean_absolute_difference_as_percent_of_the_mean_size": 0.0, "mean_absolute_difference_in_changes_between_members_as_percent_of_their_mean_size": 11.9}}}, {"quantity": "shift from free SiMe3F's C bonded to 3 H and Si, in eV", "methods_and_checks": ["Plane-wave PAW DFT in VASP 6.6.1, as the difference of total energies with and without a core hole, corrected on a surface for the hole's periodic images. Each functional takes the same structure, which r²SCAN+rVV10 in our DFT code relaxed, mostly from a learned potential's proposal. Each element's binding energies are tied to one measured line, so the functionals' agreement on their size shows little, and it's their changes between members that test them. The runs have a frozen core, and on our test molecules r²SCAN's 2p shifts of Al, Si, P and S were on average 6 to 7% larger than all-electron PySCF's, by up to 0.6 eV, and some metals' were off by as large a share or more. A small shift whose initial- and final-state parts nearly cancel can be off by a larger one. A member with unlike atoms of an element gives the sort that its note names. Unless the quantity names an element, that atom can be of another element from one member to the next, as the one that binds comes first. Outside metals each face has its own zero, its vacuum level, so a change of binding energy between faces includes that of their potentials, and spectra wouldn't show it as it stands. Members can differ in their site and coverage, and their own records have the known errors."], "members": [{"member": "bare Mo(110)", "note": "1s of C in SiMe3F, bonded to 3 H and Si; counted from free SiMe3F's C bonded to 3 H and Si; its own record has a doubt; its sort is unchecked against measurements. With a hole in every cell the work function is under 2 eV, so the species probably draws too many electrons.", "r²SCAN": -0.98, "RPBE": -1.11, "PBEsol": -1.0}, {"member": "bare Ru(0001)", "note": "1s of C in SiMe3F, bonded to 3 H and Si; counted from free SiMe3F's C bonded to 3 H and Si; its sort is unchecked against measurements", "r²SCAN": -0.98, "RPBE": -1.1, "PBEsol": -1.03}], "agreement": {"margin": 0.1, "all methods": {"on_each_member's_sign": {"agree": 2, "disagree": 0}, "on_each_pair's_order": {"agree": 0, "disagree": 0, "too_close_to_tell": 1}}, "RPBE against r²SCAN": {"on_each_member's_sign": {"agree": 2, "disagree": 0}, "on_each_pair's_order": {"agree": 0, "disagree": 0, "too_close_to_tell": 1}, "mean_difference": -0.125, "mean_absolute_difference_as_percent_of_the_mean_size": 12.8, "mean_absolute_difference_in_changes_between_members_as_percent_of_their_mean_size": null}, "PBEsol against r²SCAN": {"on_each_member's_sign": {"agree": 2, "disagree": 0}, "on_each_pair's_order": {"agree": 0, "disagree": 0, "too_close_to_tell": 1}, "mean_difference": -0.035, "mean_absolute_difference_as_percent_of_the_mean_size": 3.6, "mean_absolute_difference_in_changes_between_members_as_percent_of_their_mean_size": null}}}, {"quantity": "shift from the substrate's own line, of a surface atom that the species has changed, in eV", "methods_and_checks": ["Plane-wave PAW DFT in VASP 6.6.1, as the difference of total energies with and without a core hole, corrected on a surface for the hole's periodic images. Each functional takes the same structure, which r²SCAN+rVV10 in our DFT code relaxed, mostly from a learned potential's proposal. Each element's binding energies are tied to one measured line, so the functionals' agreement on their size shows little, and it's their changes between members that test them. The runs have a frozen core, and on our test molecules r²SCAN's 2p shifts of Al, Si, P and S were on average 6 to 7% larger than all-electron PySCF's, by up to 0.6 eV, and some metals' were off by as large a share or more. A small shift whose initial- and final-state parts nearly cancel can be off by a larger one. A member with unlike atoms of an element gives the sort that its note names. Unless the quantity names an element, that atom can be of another element from one member to the next, as the one that binds comes first. Outside metals each face has its own zero, its vacuum level, so a change of binding energy between faces includes that of their potentials, and spectra wouldn't show it as it stands. Members can differ in their site and coverage, and their own records have the known errors."], "members": [{"member": "bare Mo(110)", "note": "3d5/2 of surface Mo bonded to 10 Mo, and to F of the species; its sort is unchecked against measurements", "r²SCAN": -0.05, "RPBE": -0.08, "PBEsol": -0.07}, {"member": "bare Ru(0001)", "note": "3d5/2 of surface Ru bonded to 9 Ru, and to F of the species; its sort is unchecked against measurements", "r²SCAN": -0.26, "RPBE": -0.27, "PBEsol": -0.23}], "agreement": {"margin": 0.1, "all methods": {"on_each_member's_sign": {"agree": 1, "disagree": 0, "too_close_to_tell": 1}, "on_each_pair's_order": {"agree": 1, "disagree": 0}}, "RPBE against r²SCAN": {"on_each_member's_sign": {"agree": 1, "disagree": 0, "too_close_to_tell": 1}, "on_each_pair's_order": {"agree": 1, "disagree": 0}, "mean_difference": -0.02, "mean_absolute_difference_as_percent_of_the_mean_size": 12.9, "mean_absolute_difference_in_changes_between_members_as_percent_of_their_mean_size": 9.5}, "PBEsol against r²SCAN": {"on_each_member's_sign": {"agree": 1, "disagree": 0, "too_close_to_tell": 1}, "on_each_pair's_order": {"agree": 1, "disagree": 0}, "mean_difference": 0.005, "mean_absolute_difference_as_percent_of_the_mean_size": 16.1, "mean_absolute_difference_in_changes_between_members_as_percent_of_their_mean_size": 23.8}}}]}